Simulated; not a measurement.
{"formula": "BaPd4Sn2", "space_group": "I4/mcm", "property": "optical response and colour of a metal", "method": {"name": "r²SCAN", "program": "dft", "known_error": "In our tests on 21 metals, its reflectance near 633 nm missed the measured one by 4 percentage points in the median, but by 19 to 28 in copper, TiN and AuAl₂, and in an earlier test by 38 in VN."}, "notes": ["The spectrum is that of independent particles, without local fields or spin–orbit coupling. The free electrons' damping isn't calculated, but taken as 0.1 eV. The transitions between bands are smeared by 0.1 eV, and their lifetimes, which would smooth peaks and dips, are left out.", "A reflectance is a flat surface's at normal incidence, and the colour is that of its mirror reflection in daylight. They and ε are means over polarisations. The film is free-standing and has that mean ε, and the sunlight is AM1.5G. The sphere is far smaller than the wavelength, and a value for a range is a mean over photon energy. The dip is the lowest clear local minimum from 390 to 750 nm, and its place is only rough.", "The lowest plasmon is taken as the first energy at which ε₁ rises through zero with an ε₂ under 2, or under 5 if that zero is sharp. The strongest peak of energy loss can lie far higher. Over 8 eV ε₁ often grazes zero, so the plasmon can be many eV wide, and another zero could have counted. Its energy hasn't been tested against measurement."], "values": {"unscreened_plasma_energy_of_free_electrons_eV": 4.03, "least_unscreened_plasma_energy_over_polarisations_eV": 3.84, "polarisation_of_plasmon_and_onset": "along c", "lowest_plasmon_eV": 18.95, "interband_onset_eV": null, "reflectance_percent": {"450 nm": 36, "550 nm": 46, "633 nm": 56, "650 nm": 57}, "permittivity_at_633_nm": {"ε1": -5.3, "ε2": 11}, "dip_in_reflectance": {"wavelength_nm": 430, "reflectance_percent": 35}, "interband_ε2": {"0.5 eV": 64, "0.75 eV": 44, "1 eV": 28, "1.25 eV": 17, "1.5 eV": 14, "2 eV": 10, "3 eV": 8.8, "5 eV": 5.3}, "plasmonic_quality_−ε1/ε2_at_633_nm": 0.49, "colour_CIELAB": {"L*": 74, "a*": 5, "b*": 12, "C*": 13}, "sunlight_absorbed_by_an_opaque_piece_percent": 41, "daylight_through_a_10_nm_film_percent": 43, "width_of_hyperbolic_range_eV": 0.0, "absorption_of_a_small_sphere_in_water_um2_per_um3": {"400 to 700 nm": 25, "700 to 1350 nm": 7.0}, "mean_interband_ε2_from_800_to_2500_nm": 30}, "structure": {"cell": {"a": 8.358, "c": 8.395}, "sites": [["Ba", "4a", 0, 0, 0.25], ["Pd", "16l", 0.1456, 0.6456, 0.1632], ["Sn", "8h", 0.3498, 0.8498, 0]], "relaxed_in": "r²SCAN", "starting_structure": "a calculated one from the Alexandria database"}, "ground_state": {"method": "r²SCAN", "program": "dft", "energy_above_hull_meV_per_atom": 0, "magnetic_order": "none"}, "notes_on_the_results": {"notes": ["The free electrons' plasma energy is 4.03 eV (3.8 across c and 4.4 along c). The plasmon is given for light polarised along c, where the crystal conducts best. That polarisation's ε₁ first rises through zero at 2.52 eV, but with an ε₂ of 6.5 that is too damped to count as a plasmon. The lowest zero that is sharp, or has little loss, is the plasmon at 18.95 eV.", "Up to 8 eV, the mean ε₂ of the transitions between bands has a local peak of 9.9 at 3.4 eV. For light polarised along c, the ε₂ of the transitions between bands is already over 1 at 0.3 eV, the lowest energy that is looked at, so no onset is given. A clear window, in which it stays under 1 just above the plasmon, is looked for only where the plasmon lies under 5 eV.", "The absorption of a small sphere of it in water has no strong, clear peak between 0.5 and 5 eV, but rises to 69 μm² per μm³ by 5 eV. The sphere's plasmon needs ε₁ near −3.5 and a small ε₂.", "From 4.68 eV to 5.56 eV, ε₁ is negative for one polarisation and positive for another, and that is the widest of several such stretches. But to count as hyperbolic it has to be larger in size than ε₂ in both, and no such range is 0.05 eV wide. Within that stretch it comes nearest at 5.24 eV, where ε is 1.1 + 5.7i across c and −1.3 + 4.9i along c."]}, "run_times": {"this_property": ["r²SCAN single point with independent-particle optics (14 atoms, 6×6×6 k-mesh, 246 bands, k·p interpolation between the k-points): 2.6 min on 4 vCPUs (AMD EPYC)."]}}